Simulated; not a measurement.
{"formula": "BaPdO3", "space_group": "P6_3cm", "property": "electric field gradients and quadrupole couplings", "method": {"name": "r²SCAN", "program": "dft", "known_error": "In our tests on 74 crystals, 83 quadrupole couplings of various elements lay typically 10% from the measured ones, and within 25% four times in five, though small ones can be far off."}, "notes": ["The gradients are for atoms at rest. Vzz is the tensor's principal value of largest size. A coupling is the size of eQVzz/h, for the isotope's tabulated quadrupole moment Q (Stone, IAEA, INDC(NDS)-0833, 2021). A site's number counts its element's sites in the structure's order.", "The remaining notes are on the crystal's structure and ground state.", "In our tests on compounds of Rh, Ir, Pd, Pt or Au with oxygen or a halogen, the gap in r²SCAN was typically 30 to 50% narrower than HSE06's, which may itself be too wide."], "caution": "Some of these results are doubtful; see the notes after them.", "structure": {"cell": {"a": 9.858, "c": 5.367}, "sites": [["Ba", "6c", 0.3343, 0, 0], ["Pd", "2a", 0, 0, 0.1353], ["Pd", "4b", "1/3", "2/3", 0.3542], ["O", "6c", 0.1528, 0, 0.3833], ["O", "12d", 0.1809, 0.5138, 0.6063]], "relaxed_in": "r²SCAN", "starting_structure": "a guess, made by putting other elements into another crystal's structure, and relaxing or resizing it with learned potentials"}, "values": {"sites": {"Ba": {"Vzz_1e21_V_per_m2": 8.89, "asymmetry": 0.06, "isotope": "137Ba", "quadrupole_coupling_size_MHz": 50.7, "highest_NQR_line_MHz": 25.4}, "Pd1": {"Vzz_1e21_V_per_m2": null}, "Pd2": {"Vzz_1e21_V_per_m2": null}, "O1": {"Vzz_1e21_V_per_m2": -13.4, "asymmetry": 0.15, "Vzz_axis": "at right angles to c", "isotope": "17O", "quadrupole_coupling_size_MHz": 8.27, "highest_NQR_line_MHz": 2.47}, "O2": {"Vzz_1e21_V_per_m2": -13.4, "asymmetry": 0.15, "Vzz_axis": "at right angles to c", "isotope": "17O", "quadrupole_coupling_size_MHz": 8.3, "highest_NQR_line_MHz": 2.48}}}, "ground_state": {"method": "r²SCAN", "program": "dft", "energy_above_hull_meV_per_atom": 0, "magnetic_order": "none"}, "notes_on_the_results": {"notes": ["In 10²¹ V/m², Vzz comes out as +2.53 (asymmetry 0.00) at Pd1 and +2.56 (asymmetry 0.00) at Pd2. That isn't given as a value, since it's what is left of large parts that cancel, on which our codes have disagreed.", "By Löwdin's projections, O1's p orbital along the axis of Vzz holds 1.84 electrons, and the two across it 1.52 each on average; O2's p orbital along the axis of Vzz holds 1.84 electrons, and the two across it 1.52 each on average. These counts move charge from anions to cations, so they compare only between sites with like neighbours, and to about 0.03 electron. In our tests such counts followed large changes of a gradient, but not always those of about 10%."]}, "run_times": {"this_property": ["r²SCAN single point with electric field gradients (30 atoms, 112 k-points): 31 s on 4 vCPUs (AMD EPYC).", "r²SCAN single point (30 atoms, 112 k-points): 55 s on 4 vCPUs (AMD EPYC).", "Together these used 5.7 vCPU-minutes."]}}